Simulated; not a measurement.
{"formula": "SrAu2(SO4)4", "space_group": "C2/c", "property": "band gap under pressure", "method": {"name": "r²SCAN, from cells of slightly less and more volume with the shape and atoms relaxed, at 0 K", "program": "dft", "known_error": "In our tests of r²SCAN on nine mostly stiff crystals without moments, the gap's dE/d ln V was on average 1.0 eV from the measured one and its dE/dP 7 meV per GPa, though a soft crystal's error per GPa can be many times that."}, "notes": ["The slopes leave out spin–orbit coupling, which can change them.", "The remaining notes are on the crystal's structure and ground state.", "In our tests on compounds of Rh, Ir, Pd, Pt or Au with oxygen or a halogen, the gap in r²SCAN was typically 30 to 50% narrower than HSE06's, which may itself be too wide."], "caution": "Some of these results are doubtful; see the notes after them.", "values": {"gap_slope_with_pressure_meV_per_GPa": null, "gap_slope_with_log_volume_eV": null, "least_direct_gap_slope_with_log_volume_eV": null, "hydrostatic_bulk_modulus_GPa": null}, "structure": {"cell": {"a": 9.8, "b": 15.754, "c": 10.566, "beta": 115.29}, "sites": [["Sr", "4e", 0, 0.371, 0.25], ["Au", "4a", 0, 0, 0], ["Au", "4c", 0.25, 0.25, 0], ["S", "8f", 0.0672, 0.1948, 0.5337], ["S", "8f", 0.2056, 0.4436, 1.005], ["O", "8f", 0.0068, 0.1186, 0.4348], ["O", "8f", 0.0365, 0.2116, 0.8944], ["O", "8f", 0.0584, 0.2643, 0.4418], ["O", "8f", 0.1267, 0.0386, 0.9037], ["O", "8f", 0.1404, 0.428, 0.1013], ["O", "8f", 0.1439, 0.4886, 0.4053], ["O", "8f", 0.1928, 0.3653, 0.9143], ["O", "8f", 0.2119, 0.1768, 0.6465]], "relaxed_in": "r²SCAN", "starting_structure": "a calculated one from the Materials Project"}, "ground_state": {"method": "r²SCAN", "program": "dft", "energy_above_hull_meV_per_atom": 0, "band_gap_eV": 2.22, "band_gap_with_spin_orbit_eV": 2.27, "magnetic_order": "none"}, "notes_on_the_results": {"notes": ["Under pressure the structure rearranges, with atoms moving by up to 0.15 Å, so the numbers that follow may be far off, and don't count as results. With 2% less and more volume (steps of 0.02 in ln V), and the shape and atoms relaxed, the pressure changes by +0.38 and −0.36 GPa, which is a bulk modulus of 18.5 GPa. Each 1% of volume changes a by 0.29%, b by 0.02% and c by 1.05%, and the angles too. The r²SCAN gap changes by +9 meV when squeezed and by −10 meV when stretched, so dE/d ln V is −0.48 eV and dE/dP is 26.2 meV per GPa. The least direct gap changes by +5 meV when squeezed and by −8 meV when stretched, so its dE/d ln V is −0.32 eV and its dE/dP is 17.3 meV per GPa."]}, "run_times": {"this_property": ["r²SCAN relaxation in a fixed cell, 9 runs (46 atoms, 63 k-points): from 38 s (2 steps) to 1.8 min (7 steps) on 16 vCPUs, summing to 11 min.", "r²SCAN single point with band energies, 3 runs (46 atoms, 16 k-points, bands at 37 k-points): 25 to 43 s each on 16 vCPUs, summing to 93 s.", "Together these used 3.4 vCPU-hours."]}}